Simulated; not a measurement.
{"material": "amorphous Ta₅₃W₂₄Si₂₃ oxide", "family": "optical oxide films and glasses", "design": {"base": "Ta", "second": "W", "second_percent": 24, "third": "Si", "third_percent": 23, "fourth": null, "fourth_percent": 0}, "nominal_atomic_percent": {"O": 71.47, "Si": 6.56, "Ta": 15.12, "W": 6.85}, "method": "One cell of this glass, which learned potentials quenched from the melt and DFT then relaxed. One cell's values scatter about the glass's. Springs kept the hot anions from pairing. So fast a quench leaves more disorder than a real glass has, and the composition may really crystallise or unmix. VASP then calculated the cells in r²SCAN+rVV10 at one k-point, without spin. A cell counts as relaxed if no force is over 0.15 eV/Å. A learned potential proposes how the ions follow a strain or a field, and directions in which it slides are pinned. That can leave one cell's modulus a fifth too high. The moduli are Voigt's averages, an upper bound. Neighbours are counted within 1.32 times the cation's usual distance to its three nearest anions, and their means are over the cations. The mean bond length averages each kind of bond's median. The formation energy is from the elements' crystals and molecules, whose runs had their own cutoff and k-meshes, with no correction. The electrons' responses are plain r²SCAN's. The spectrum is of independent electrons on a finer mesh, with the empty bands raised by HSE06's shift. Tauc's line is fitted where α is 30,000 to 200,000 per cm, and no gap is given where it ends well below the cells' lowest transitions. The index is at 633 nm, from ε∞ in a finite field, with that spectrum's dispersion.", "check_against_measurements": {"summary": "Against measurements on dense films and bulk glasses of oxides and oxynitrides, this method's mean error, and its root-mean-square error in a change, were: density 1% low and 5% (45 cases); Young's modulus 18% low and 21% (29 cases); index 1% high and 3% (34 cases); dielectric constant κ 3% low and 37% (76 cases); Tauc gap 13% low and 23% (31 cases, and 1 with no value). Over amorphous materials of all sorts, they were 1% high and 2% for 50 bond lengths, and 1% high and 13% for 53 coordination numbers. No formation energy or thermal conductivity was compared.", "properties": {"density": {"bar": "met", "least_change_taken_as_resolved": "12%"}, "Young's modulus": {"bar": "missed, with an error in a change of 21% (23% among films), against a bar of 11% and 64% for predicting no change", "least_change_taken_as_resolved": "26%"}, "refractive index": {"bar": "missed, with an error in a change of 4.1% among films, against a bar of 3.5% and 19% for predicting no change", "least_change_taken_as_resolved": "7%"}, "dielectric constant κ": {"bar": "missed, with an error in a change of 37% (45% among films), against a bar of 15% and 90% for predicting no change", "least_change_taken_as_resolved": "57%"}, "Tauc gap": {"bar": "missed, with an error in a change of 23%, against a bar of 9% and 39% for predicting no change", "least_change_taken_as_resolved": "26%"}, "mean bond length": {"bar": "missed, with an error in a change of 2.7% among films, against a bar of 2% and 22% for predicting no change", "least_change_taken_as_resolved": "4%"}, "mean coordination number": {"bar": "missed, with an error in a change of 13% (15% among films), against a bar of 10% and 69% for predicting no change", "least_change_taken_as_resolved": "17%"}}}, "atoms_in_the_cell": {"O": 70, "Si": 7, "Ta": 14, "W": 7}, "density_g_per_cm3": 5.806, "youngs_modulus_gpa": 81.318, "mean_coordination": 5.107, "mean_bond_length_angstrom": 1.859, "formation_energy_ev_per_atom": -2.779, "static_dielectric_constant": 12.033, "refractive_index": 1.919, "tauc_gap_ev": 4.29, "bulk_modulus_gpa": 59.747, "shear_modulus_gpa": 31.936, "electronic_dielectric_constant": 3.528, "hse06_gap_between_levels_at_gamma_ev": 3.997, "failures": [], "structure_from_the_learned_potential": {"cubic_cell_side_angstrom": 11.447, "positions_angstrom": {"O": [[3.981, 3.161, 10.238], [0.957, 3.147, 5.77], [8.727, 1.455, 9.909], [9.36, 3.776, 10.64], [3.204, 0.668, 9.65], [2.541, 0.988, 6.979], [5.586, 5.789, 4.223], [10.302, 1.204, 4.777], [5.612, 0.02, 5.604], [8.616, 3.6, 1.881], [9.351, 10.455, 5.734], [4.051, 9.065, 4.593], [8.389, 8.643, 1.344], [9.061, 7.227, 4.346], [1.759, 2.36, 0.833], [8.28, 6.416, 11.311], [1.37, 10.255, 0.057], [0.138, 3.023, 3.225], [4.829, 2.096, 7.624], [8.747, 11.087, 3.208], [6.8, 3.303, 11.335], [5.739, 3.286, 5.352], [3.967, 10.964, 0.457], [2.698, 4.126, 8.001], [7.005, 6.762, 2.237], [7.282, 5.516, 5.862], [0.074, 11.217, 7.093], [4.185, 6.602, 9.027], [10.71, 6.327, 2.619], [6.531, 8.548, 4.615], [9.276, 10.553, 8.358], [0.743, 0.22, 2.36], [0.496, 7.892, 0.905], [6.206, 7.931, 11.328], [5.335, 5.492, 11.066], [9.533, 4.118, 4.803], [6.446, 10.479, 1.648], [3.888, 8.849, 10.284], [10.862, 8.714, 7.137], [1.133, 5.551, 6.827], [1.534, 5.478, 1.561], [10.039, 6.048, 6.71], [1.226, 2.346, 8.723], [1.678, 7.197, 8.513], [8.432, 5.202, 8.631], [7.801, 1.186, 5.187], [1.87, 9.248, 2.877], [6.181, 0.346, 10.268], [2.927, 7.275, 6.064], [11.206, 4.969, 8.905], [5.048, 2.011, 1.27], [10.637, 8.942, 3.04], [6.173, 9.018, 7.142], [3.457, 6.963, 0.634], [3.774, 10.088, 6.996], [0.497, 7.447, 4.652], [4.637, 5.332, 6.681], [1.702, 9.801, 5.55], [3.99, 4.612, 1.658], [7.036, 0.519, 7.837], [10.302, 10.554, 0.972], [10.254, 7.259, 9.322], [10.3, 3.259, 6.96], [7.819, 1.021, 0.946], [1.855, 10.057, 8.724], [3.045, 6.735, 3.253], [7.631, 3.071, 7.127], [10.386, 1.91, 0.796], [10.92, 5.623, 0.088], [8.153, 10.33, 10.79]], "Si": [[5.688, 4.888, 5.565], [10.23, 10.214, 7.084], [10.57, 7.483, 3.765], [7.482, 7.43, 0.834], [3.044, 5.912, 1.88], [0.192, 6.345, 1.3], [8.94, 0.182, 4.698]], "Ta": [[2.35, 8.164, 4.386], [2.826, 10.42, 10.441], [6.428, 1.795, 6.436], [9.6, 5.659, 10.189], [5.64, 0.313, 0.603], [4.945, 3.651, 0.279], [3.258, 2.251, 8.611], [2.98, 6.088, 7.469], [8.751, 4.66, 6.902], [7.159, 6.943, 4.13], [8.477, 10.542, 1.356], [11.348, 7.0, 7.81], [0.408, 9.621, 1.712], [0.646, 3.811, 7.732]], "W": [[5.219, 9.744, 5.902], [4.634, 7.157, 10.694], [1.936, 10.764, 7.048], [0.426, 1.862, 1.775], [7.954, 0.02, 9.36], [8.508, 2.737, 0.421], [10.817, 2.926, 4.944]]}}, "structure_relaxed_by_dft": {"cubic_cell_side_angstrom": 11.368, "positions_angstrom": {"O": [[3.954, 3.134, 10.201], [0.983, 3.115, 5.72], [8.655, 1.401, 9.855], [9.291, 3.704, 10.508], [3.228, 0.644, 9.573], [2.542, 1.031, 6.905], [5.492, 5.797, 4.181], [10.274, 1.195, 4.689], [5.58, 0.045, 5.523], [8.604, 3.575, 1.871], [9.282, 10.389, 5.717], [4.024, 9.028, 4.537], [8.387, 8.536, 1.343], [8.974, 7.188, 4.326], [1.811, 2.348, 0.751], [8.186, 6.322, 11.225], [1.324, 10.195, 0.018], [0.191, 3.046, 3.153], [4.814, 2.111, 7.569], [8.695, 10.988, 3.202], [6.753, 3.258, 11.286], [5.685, 3.26, 5.25], [3.905, 10.856, 0.487], [2.68, 4.103, 7.972], [6.914, 6.699, 2.204], [7.216, 5.486, 5.775], [0.066, 11.209, 7.059], [4.199, 6.504, 8.992], [10.653, 6.269, 2.639], [6.489, 8.56, 4.578], [9.211, 10.449, 8.332], [0.773, 0.235, 2.332], [0.475, 7.827, 0.888], [6.181, 7.918, 11.243], [5.33, 5.444, 11.073], [9.44, 4.094, 4.716], [6.396, 10.345, 1.666], [3.861, 8.758, 10.193], [10.837, 8.692, 7.101], [1.143, 5.516, 6.773], [1.521, 5.409, 1.526], [9.974, 6.035, 6.647], [1.219, 2.321, 8.686], [1.669, 7.121, 8.528], [8.319, 5.213, 8.545], [7.776, 1.211, 5.139], [1.883, 9.184, 2.83], [6.094, 0.317, 10.209], [2.915, 7.304, 6.081], [11.104, 4.922, 8.832], [5.015, 1.964, 1.334], [10.562, 8.901, 3.023], [6.137, 8.957, 7.114], [3.464, 6.925, 0.696], [3.748, 10.038, 6.939], [0.466, 7.43, 4.684], [4.6, 5.286, 6.634], [1.672, 9.804, 5.456], [3.968, 4.557, 1.732], [6.971, 0.514, 7.775], [10.237, 10.518, 0.932], [10.165, 7.219, 9.266], [10.219, 3.244, 6.861], [7.767, 0.983, 0.961], [1.819, 9.977, 8.642], [2.966, 6.66, 3.291], [7.561, 3.076, 7.073], [10.345, 1.885, 0.744], [10.805, 5.547, 0.102], [8.048, 10.205, 10.732]], "Si": [[5.628, 4.857, 5.494], [10.175, 10.175, 7.058], [10.483, 7.445, 3.76], [7.433, 7.364, 0.82], [3.014, 5.857, 1.907], [0.177, 6.282, 1.295], [8.91, 0.194, 4.672]], "Ta": [[2.313, 8.133, 4.376], [2.8, 10.326, 10.345], [6.373, 1.787, 6.366], [9.514, 5.595, 10.093], [5.582, 0.27, 0.638], [4.904, 3.6, 0.341], [3.253, 2.249, 8.575], [2.975, 6.061, 7.447], [8.682, 4.641, 6.828], [7.08, 6.929, 4.09], [8.426, 10.443, 1.367], [11.278, 6.966, 7.761], [0.411, 9.568, 1.682], [0.649, 3.767, 7.661]], "W": [[5.203, 9.681, 5.846], [4.625, 7.091, 10.655], [1.928, 10.73, 6.978], [0.473, 1.875, 1.715], [7.862, 11.342, 9.304], [8.466, 2.695, 0.414], [10.759, 2.934, 4.868]]}}, "run_times": ["melt and quench on the learned potential PET-MAD-S 1.6 (with VASP's single points, to correct its pressure), 6 runs (98 to 102 atoms): 7,112 to 13,125 s each on 4 vCPUs (AMD EPYC, Intel Xeon).", "r²SCAN+rVV10 relaxation in VASP, 6 runs (98 to 102 atoms): 431 to 3,355 s each on 16 vCPUs (AMD EPYC, Intel Xeon).", "r²SCAN response to a field in VASP, 4 runs (98 to 102 atoms): 2,924 to 4,131 s each on 16 vCPUs (AMD EPYC).", "r²SCAN+rVV10 force constants in VASP, 4 runs (98 to 102 atoms): 646 to 1,448 s each on 16 vCPUs (AMD EPYC, Intel Xeon).", "r²SCAN+rVV10 elastic constants in VASP, 6 runs (98 to 102 atoms): 1,119 to 1,983 s each on 16 vCPUs (AMD EPYC, Intel Xeon).", "HSE06 levels in VASP, 4 runs (98 to 102 atoms): 333 to 467 s each on 16 vCPUs (AMD EPYC, Intel Xeon).", "r²SCAN optical spectrum in VASP, 4 runs (98 to 102 atoms): 645 to 1,363 s each on 16 vCPUs (AMD EPYC, Intel Xeon).", "r²SCAN response to a field in VASP (again, by damped steps, as the Born charges had missed their sum rule), 2 runs (98 to 101 atoms): 4,200 to 6,031 s each on 16 vCPUs (AMD EPYC)."]}